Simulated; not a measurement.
{"formula": "HfS2", "space_group": "P6_3/mmc", "property": "dielectric response", "method": {"name": "r²SCAN perturbation theory for the field, and r²SCAN+rVV10 finite displacements for the vibrations, at 0 K", "program": "dft", "known_error": "In our tests against measurements, in r²SCAN, electronic permittivities over 5, in transition metals' compounds, were typically 16% too high (12 crystals), and static ones from 20 to 40 were 16% off (20, mostly measured at room temperature)."}, "notes": ["In our tests on crystals that have gaps under 1.5 eV and no Pb or Bi, the electronic permittivity was up to 40% off.", "The indices and the reflectance, at normal incidence, hold well below the gap and above the vibrations, and the polarisability is by Clausius and Mossotti's relation. A single permittivity is a mean over directions, and the single index and the reflectance follow from the mean electronic permittivity. The principal indices are listed lowest first, and the birefringence is their spread.", "Tensors have x along a and y in the plane of a and b, and a Born tensor is that of the atom at its site's listed position, with a row for each direction of the field.", "The listed frequencies are harmonic, at Γ and transverse, with each degenerate set given once, and a negative one is imaginary. Stability away from Γ wasn't calculated.", "The values leave out spin–orbit coupling.", "The remaining notes are on the crystal's structure and ground state.", "The gap in r²SCAN+rVV10 is typically 20 to 30% too narrow, by our tests."], "caution": "Some of these results are doubtful; see the notes after them.", "structure": {"cell": {"a": 3.63, "c": 12.9}, "sites": [["Hf", "2a", 0, 0, 0], ["S", "4f", "1/3", "2/3", 0.1114]], "relaxed_in": "r²SCAN+rVV10", "starting_structure": "a calculated one from the Alexandria database"}, "values": {"static_permittivity": 22.8, "electronic_permittivity": 6.67, "ionic_permittivity": 16.1, "refractive_index": 2.58, "principal_refractive_indices": [1.994, 2.832, 2.832], "birefringence": 0.838, "reflectance_below_the_gap": 0.195, "electronic_polarisability_Å3_per_formula_unit": 11.5, "static_permittivity_tensor": [[32.0, 0, 0], [0, 32.0, 0], [0, 0, 4.37]], "electronic_permittivity_tensor": [[8.02, 0, 0], [0, 8.02, 0], [0, 0, 3.98]], "born_charges_e": [{"site": "Hf", "mean": 4.88, "tensor": [[6.49, 0, 0], [0, 6.49, 0], [0, 0, 1.66]]}, {"site": "S", "mean": -2.44, "tensor": [[-3.25, 0, 0], [0, -3.25, 0], [0, 0, -0.83]]}], "infrared_active_frequencies_cm-1": [158, 313], "permittivity_that_each_adds": [16.0, 0.13], "other_optical_frequencies_cm-1": [-15, 37, 154, 262, 263, 327, 334, 335], "highest_polar_longitudinal_frequency_cm-1": 329}, "measured": ["Measured on HfS2 (P-3m1): electronic permittivity 6.2 (in the basal plane, infrared reflectivity).", "Measured on HfS2 (CdI2 type, P-3m1): electronic permittivity 6.2 (in the basal plane, 298 K, infrared reflectance).", "Measured on HfS2 (P-3m1): highest zone-centre phonon 338 cm⁻¹ (Raman at room temperature).", "Measured on HfS2 (1T, P-3m1): highest zone-centre phonon 340.2 cm⁻¹ (300 K, Raman scattering).", "Measured on HfS2 (1T, P-3m1): highest zone-centre phonon 337.4 cm⁻¹ (single crystal, 300 K, Raman scattering).", "Measured on HfS2 (P-3m1): refractive index 2.49.", "Measured on HfS2 (P-3m1): static permittivity 23.1 (in the basal plane, infrared reflectivity).", "Measured on HfS2 (CdI2 type, P-3m1): static permittivity 23.1 (in the basal plane, 298 K, infrared reflectance)."], "ground_state": {"method": "r²SCAN+rVV10", "program": "dft", "energy_above_hull_meV_per_atom": 26, "magnetic_order": "none"}, "notes_on_the_results": {"notes": ["Of the 16.1 that the ions add to the mean permittivity, 16.0 comes from the vibration at 158 cm⁻¹ (kinetic energy 74% S and 26% Hf).", "The lowest optical vibration's kinetic energy is 72% Hf and 28% S, and the highest one's 75% S and 25% Hf.", "The lowest frequency is too near zero to tell whether the crystal would distort, since for such a vibration a real one under 20 cm⁻¹ can't be told from an imaginary one.", "The structure's symmetry forbids piezoelectricity.", "The remaining notes are on the crystal's structure and ground state.", "The crystal lies 26 meV per atom above another structure of this formula, in space group P-3m1."]}, "run_times": {"this_property": ["r²SCAN+rVV10 finite-difference Γ-point phonons with their ground state (6 atoms, 192 k-points): 14 s on 16 vCPUs (AMD EPYC).", "r²SCAN DFPT permittivity and Born charges with their ground state (6 atoms, 192 k-points, 576-point k-mesh for the density and further k-points of its own for the field's response): 57 s on 4 vCPUs (AMD EPYC).", "Together these used 7.5 vCPU-minutes."]}}